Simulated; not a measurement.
{"formula": "Nd2MoTe3O12", "space_group": "Pnma", "property": "refractive index and optical absorption", "method": {"name": "r²SCAN+rVV10 by independent particles, moved to HSE06's gap, without excitons, local fields, phonons or spin–orbit coupling", "program": "our DFT code", "known_error": "We have no test with 4f electrons held in the core, and in our tests on 54 other crystals with direct gaps over 1.2 eV, it missed the refractive index measured below the gap by 3% on average."}, "notes": ["Local fields would lower the index and the absorption most for light polarised perpendicular to its layers. In our tests on four layered semiconductors, that index less the one within the layers was 0.2 to 0.6 too high, so a large birefringence may be half the real one, and a small one many times too small or of the wrong sign. If p, d or f levels of Te form a band edge, spin–orbit coupling mixes them, which can brighten a weak or forbidden transition, though not one that parity forbids, and can shrink the spread between polarisations. The 4f electrons of Nd are held in the core, so every transition from or to them is missing, and the real crystal can absorb light below these onsets.", "The onsets share the error of HSE06's gap. In our tests on 35 oxides of early transition metals to which it gave over 4 eV, HSE06's gap was always wider than the measured one, mostly an edge of absorption, by 1.0 eV on average.", "The remaining notes are on the crystal's structure and ground state.", "Nd is calculated as trivalent, with its 4f electrons held in the core, so their moment and levels are left out. Its PAW file is pslibrary's, regenerated with an added f projector that was set by agreement with VASP.", "The gap in r²SCAN+rVV10 is usually too narrow, but the 4f levels that are left out, above all Pr's and Tb's, can really lie inside a wide gap, and make the real one narrower still.", "The ground state's values with spin–orbit coupling are our DFT code's without it, plus the changes that VASP finds in r²SCAN, since our DFT code can't add it with our PAW files that hold 4f electrons in the core."], "structure": {"cell": {"a": 17.582, "b": 11.33, "c": 5.32}, "sites": [["Nd", "8d", 0.063, 0.0772, 0.2464], ["Mo", "4c", 0.1808, 0.25, 0.7355], ["Te", "4c", 0.4514, 0.25, 0.785], ["Te", "8d", 0.1733, 0.5899, 0.7292], ["O", "4c", 0.0364, 0.25, 0.493], ["O", "4c", 0.1228, 0.25, 0.0153], ["O", "4c", 0.2726, 0.25, 0.8495], ["O", "4c", 0.3544, 0.25, 0.3538], ["O", "8d", 0.0116, 0.6181, 0.1055], ["O", "8d", 0.0746, 0.5665, 0.5914], ["O", "8d", 0.1632, 0.5157, 0.0346], ["O", "8d", 0.1737, 0.1213, 0.5416]], "relaxed_in": "r²SCAN+rVV10", "starting_structure": "a measured one from the Crystallography Open Database"}, "values": {"refractive_index_at_long_wavelengths": 2.08, "electronic_permittivity": 4.34, "refractive_index_at_589_nm": 2.14, "refractive_index_at_589_nm_by_polarisation": {"along a": 2.06, "along b": 2.21, "along c": 2.14}, "birefringence_at_long_wavelengths": 0.138, "birefringence_at_589_nm": 0.155, "abbe_number": 27, "onset_of_direct_absorption_at_1_per_μm_eV": 4.49, "onset_above_band_gap_eV": 0.31, "onset_of_direct_absorption_at_10_per_μm_eV": 4.73, "direct_absorption_at_589_nm_per_μm": 0, "efficiency_of_an_ideal_solar_cell_0.5_μm_thick_by_direct_absorption_percent": 0.0}, "ground_state": {"method": "r²SCAN+rVV10", "program": "our DFT code", "energy_above_hull_meV_per_atom": 0, "magnetic_order_without_4f_moments": "none"}, "notes_on_the_results": {"notes": ["Every transition is moved up by 0.90 eV, which makes the least direct gap 4.18 eV, as in HSE06. That is also its band gap.", "The transition across r²SCAN+rVV10's least direct gap, at Γ, is forbidden or nearly so: its Kane energy 2|p|²/m is under 0.01 eV. The first transition at that point whose mean Kane energy is 1 eV or more lies 0.78 eV higher.", "Direct absorption that is under 1 per μm, but can still matter in a thick piece, begins at the least direct gap of 4.18 eV.", "Some polarisation reaches 1 per μm at 4.45 eV, and at 4.58 eV all of them do, a spread of 0.13 eV. By axis, it is first reached at 4.58 eV along a, 4.49 eV along b and 4.45 eV along c.", "Up to 11 eV, the mean ε₂, smoothed by 0.1 eV, has peaks of 2.0 at 4.9 eV, 5.6 at 7.9 eV and 5.9 at 8.9 eV."]}, "run_times": {"this_property": ["Our DFT code, HSE06 single point with band energies (72 atoms, 6 k-points, bands at 7 k-points): 22 min on 32 vCPUs (Intel Xeon).", "Our DFT code, r²SCAN+rVV10 single point with independent-particle optics (72 atoms, 16 k-points, 8-point k-mesh for the optics, 593 bands, k·p interpolation between the k-points): 86 s on 16 vCPUs (AMD EPYC).", "Our DFT code, r²SCAN+rVV10 single point with independent-particle optics (72 atoms, 16 k-points, 1 k-point for the optics, 174 empty bands): 2.3 min on 16 vCPUs (Intel Xeon).", "Together these used 13 vCPU-hours."]}}